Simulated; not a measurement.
{"formula": "Bi12SnO20", "space_group": "I23", "property": "point defect", "of": {"defect": "interstitial Bi"}, "method": {"name": "r²SCAN supercell at one k-point, searched from several starting structures in PBEsol, relaxed in VASP, given its energies by single points in our DFT code, corrected for its size, and set against HSE06's band edges", "program": "VASP 6.6.1 for the supercells' structures, with our DFT code for their energies, our DFT code for the band edges and the permittivity, and pydefect 0.10.1 for the correction", "known_error": "This sort of defect wasn't checked systematically, but donors' levels deeper than 0.1 eV were 0.4 eV from measured ones on average, and anion vacancies' 0.6 eV; formation energies were 0.5 eV off for Schottky and Frenkel pairs, nearly all in halides, and a like calculation of neutral oxygen vacancies was 0.8 eV off. All those tests but the oxygen vacancies' had VASP's energies for the supercells, and not our DFT code's. The cells weren't relaxed again in our DFT code, which would usually change the energies only slightly."}, "notes": ["Charges from +3 to +1 were calculated, in a supercell of 66 atoms whose images lie 10.3 Å apart. There, at one mean-value k-point, away from Γ, VASP relaxed ten defect structures with PBEsol, and then, with r²SCAN, the best at each charge that the defect held. A relaxation stops, often at its first step in the second functional, once it is predicted to gain under 4 meV more in the first or 8 meV in the second, and that gain is counted. One that runs out of steps may have up to 50 meV left. The size correction (after Kumagai and Oba) uses a static permittivity of 39.", "Only its likeliest places were calculated, so a lower one may have been missed. Only the nearest neighbours are listed, so longer bonds may be left out. In such a compound of Bi, HSE06's gap may be too wide as well as too narrow, and the levels' depths err with it. The edges' error also passes into the formation energies of charged states, and of those with a shallow or localised carrier.", "The remaining notes are on the crystal's structure and ground state.", "With spin–orbit coupling a gap in r²SCAN is usually too narrow, so it needn't be nearer the real one than the gap without."], "caution": "Some of these results are doubtful; see the notes after them.", "structure": {"cell": {"a": 10.26}, "sites": [["Bi", "24f", 0.0153, 0.1767, 0.3198], ["Sn", "2a", 0, 0, 0], ["O", "8c", 0.1888, 0.1888, 0.1888], ["O", "8c", 0.3894, 0.3894, 0.3894], ["O", "24f", 0.0119, 0.3661, 0.7455]], "relaxed_in": "r²SCAN", "starting_structure": "a calculated one from the Materials Cloud three-dimensional crystals database, as copied in the data set Massive Atomic Diversity"}, "values": {"host_band_gap_eV": 3.52, "stable_charges": [3, 1], "further_charges_may_be_stable": true, "transition_levels": [{"charges": "+3/+1", "above_valence_band_eV": 2.57, "below_conduction_band_eV": 0.95}], "formation_energy_with_fermi_level_at_valence_band_top_eV": {"+3": -3.34, "+1": 1.8}, "formation_energy_with_fermi_level_in_mid_gap_eV": 1.93, "growth_for_these_energies": {"favours_the_defect": "most", "chemical_potentials_from_elements_at_0_K_eV": {"Bi": 0.0}, "in_equilibrium_with": ["the phases into which the crystal would decompose, in its place", "elemental Bi"]}, "opposite_growth": {"chemical_potentials_from_elements_at_0_K_eV": {"Bi": -1.56}, "in_equilibrium_with": ["the phases into which the crystal would decompose, in its place", "O₂ gas at 1000 K and 1 bar", "solid Bi₂Sn₂O₇ from OQMD"], "adds_to_formation_energy_eV": 1.56}}, "ground_state": {"method": "r²SCAN", "program": "our DFT code", "energy_above_hull_meV_per_atom": 16, "magnetic_order": "none"}, "notes_on_the_results": {"notes": ["Aligned by the mean electrostatic potential, HSE06's valence-band top lies 0.50 eV below r²SCAN's, and its conduction-band bottom 0.20 eV above r²SCAN's, whose gap is 2.82 eV with the supercell's settings. These values leave out spin–orbit coupling, which narrows the ground state's gap by 0.28 eV. Unless it is said below, a deep level stays put while those edges move, so its depth changes by that edge's shift.", "The formation energies and levels are from single points in our DFT code with r²SCAN, at the same k-point, on the structures that VASP relaxed: the perfect cell's and the defect's at charges of +3, +2 and +1, and also as the trapped electron distorts it. The elements' energies are our DFT code's too, as the chemical potentials are. The structures, the spins, the orbitals that decide which states count, the band masses and the relaxation that follows a capture are VASP's. So are r²SCAN's own gap and band edges above.", "The level (+3/+1) takes more than one electron at once (negative U), and there the charge +2 lies 0.21 eV higher with its electron self-trapped (and its self-interaction taken out). It isn't known whether the defect can turn negative.", "At a charge of +3, it has 4 O at 2.12 to 2.29 Å. At a charge of +1, it has 4 O at 2.29 to 2.40 Å, and one Bi atom has moved 1.2 Å away from it.", "These energies put the crystal 16 meV per atom above its competing phases of other formulas, which is within the functional's error, so it is taken as level with them, which narrows the chemical potentials' range or fixes them.", "The following capture's numbers are only for information, and aren't settled, since one of its two states is never stable. At a charge of +2 the defect can capture a hole from the valence-band top, which frees 2.78 eV. The atoms then move, by 2.7 amu^½ Å in mass-weighted distance, and give 0.52 eV to phonons, so the emission peaks at 2.25 eV. Of that relaxation, 0.23 eV is the correction for the cell's size, mostly for the ions' polarisation beyond it. The motion and its forces are only those within the cell. By the forces that set off that motion, the phonons' mean energy is 53 meV, and so the Huang–Rhys factor is 9.9. That makes the band 0.39 eV wide at half its height in the cold, and 0.45 eV at 300 K. The two states' parabolas cross 2.4 eV up, which is the classical barrier to capture without light. Any error in HSE06's gap passes into these energies. This capture is at the level (+3/+2), 2.78 eV above the valence-band top and 0.74 eV below the conduction-band bottom. That isn't among the levels above, since the state at a charge of +2 misses being stable by 0.21 eV where it comes nearest. In that state the electron traps itself. 29% of its orbital is on one Bi, with 16% in all on two more Bi nearby. The first Bi's 4 bonds to O, of 2.12 to 2.29 Å, lengthen by between 0.03 and 0.11 Å.", "At a charge of +3 at least one starting structure didn't settle, or rearranged the whole cell, and is left out. The search stops at a charge of +3, though the defect has more electrons to lose. So a level may be missing, and the formation energy too high where the Fermi level is low.", "These further numbers aren't settled. With a calculated band mass of 0.86 free-electron masses, a hydrogen-like model would bind the electron at a charge of 0 by under 0.01 eV.", "No charge more negative than +1 was calculated. The defect may rearrange again to take more carriers, so which of those are stable isn't known.", "These numbers aren't settled, and are only for information. With the Fermi level at the valence-band top, the formation energy came out at 5.31 eV or less at a charge of 0. A bound isn't a run's energy, but that of the next charge with a weakly bound carrier added.", "With the Fermi level at the valence-band top, the formation energy is −0.56 eV at a charge of +2. By these runs that charge is never stable.", "O₂ is taken as no richer than at 1000 K and 1 bar, and all else is at 0 K. With the Fermi level less than 1.11 eV above the valence-band top its energy is below zero, so it would form until it had pushed the Fermi level back.", "The remaining notes are on the crystal's structure and ground state.", "The ground state's band edges weren't searched for again with spin–orbit coupling, so its gap with that may be too wide.", "Without spin–orbit coupling, a wide gap in r²SCAN of an oxide of Bi is typically within about 10% of the measured edge of absorption."]}, "run_times": {"this_property": ["Our DFT code, r²SCAN single point (33 atoms, 5×5×5 k-mesh): 16 s on 16 vCPUs (AMD EPYC).", "Our DFT code, r²SCAN single point, 5 runs (1 k-point): from 18 s to 78 s (both of those: 67 atoms, charged cell) on 4 vCPUs (Intel Xeon), summing to 3.9 min.", "Our DFT code, HSE06 single point with band energies (33 atoms, 3×3×3 k-mesh, bands at 1 k-point): 96 s on 16 vCPUs (AMD EPYC).", "Our DFT code, r²SCAN single point with band energies, 2 runs (33 atoms, 32 k-points): 24 s (bands at 4 k-points) and 75 s (bands at 12 k-points) on 4 vCPUs.", "Our DFT code, r²SCAN DFPT Γ-point phonons, permittivity and Born charges with their ground state (33 atoms, 3×3×3 k-mesh, further k-points of its own for the field's response): 2.4 min on 16 vCPUs (AMD EPYC).", "pydefect, finite-size charge corrections, 22 runs: 2 to 7 s each on 4 vCPUs, summing to 77 s.", "Its runs, timed or not, include those on the perfect crystal, and any on an element, but not those behind its hull of competing phases."]}}